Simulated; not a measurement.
{"subject": "InGaZnO₄ with W on 11.1% of the Zn sites (1.4×10²¹ cm⁻³)", "series": ["Dopants on 11.1% of the Zn sites of InGaZnO₄ (1.4×10²¹ cm⁻³)", "W on Zn in InGaZnO₄"], "host": {"name": "InGaZnO₄", "space_group": "R3m", "conventional_vectors_ang": {"a": [-1.655, 2.867, 0.0], "b": [3.311, 0.0, 0.0], "c": [0.0, 0.0, -25.765]}, "about": "Its lattice was relaxed beforehand in our DFT code, with r²SCAN. It's a crystal with its Ga and Zn in separate layers. Real IGZO has those mixed, and in transistors is mostly amorphous.", "conduction_edge_at": "Γ", "valence_edge_at": "0.33 of the way from Γ to Z"}, "cell": {"about": "One neutral dopant in a periodic cell with the undoped lattice, so the dopants form an ordered array, all of them substitutional, with no pairs, clusters or compensating defects. It doesn't show whether so much can be dissolved, or how much of it would be active in a real sample. In particular, one neutral dopant can't form a negative DX centre by taking another's electron.", "formula": "Zn8In9Ga9O36W", "nearest_dopants_apart_ang": 9.9, "vectors_ang": [[-4.966, 8.601, 0.0], [9.932, 0.0, 0.0], [4.966, -0.956, -8.588]]}, "structure": {"method": "r²SCAN in VASP 6.6.1 (our patched build), on a k-mesh of 3×3×3, through Γ, with our own optimiser. PBEsol first relaxed 7 starts with no symmetry in a cell of 63 atoms: the dopant on its site, with its neighbours moved out or in, with a bond broken in either of two ways, and shaken. r²SCAN then relaxed the lowest few there, each with the symmetry that it nearly had, and the best once more with no symmetry and a bond stretched. That search was repeated in a cell of 28 atoms, where free electrons cost more, and its best form, if new, was tried too. A form with less symmetry is taken only if it's lower by about 0.03 eV. In r²SCAN, a dopant whose valence differs from the replaced atom's began with a moment, and unless one is given lost it, or was lower without it. A hybrid's own relaxation, which wasn't run, might trap a carrier that this leaves free.", "known_error": "The search can miss a lower form for a dopant with two or more spare electrons. ", "site": "Zn site, beside 4 O", "point_group": "m", "dopant's_move_ang": 0.13, "bonds_ang": ["O 1.931", "O 1.931", "O 1.932", "O 2.018", "O 2.183"], "moment_bohr_magnetons": 2.05, "the_replaced_atom's_bonds_ang": ["O 1.969", "O 1.993", "O 1.993", "O 1.993"], "atoms_near_the_dopant_ang": ["W 0.000 0.000 0.000", "O -1.637 -0.963 0.354", "O 1.637 -0.963 0.354", "O 0.000 1.897 0.363", "O 0.000 0.004 -2.018", "O 0.000 -0.007 2.182", "Ga -1.681 -0.984 2.503", "Ga 1.681 -0.984 2.503", "Ga 0.000 1.938 2.515", "Zn -1.715 2.906 -0.153", "Zn 1.715 2.906 -0.153", "Zn 3.380 0.026 -0.114", "Zn -3.380 0.026 -0.114", "Zn 1.667 -2.961 -0.154", "Zn -1.667 -2.961 -0.154", "In -1.669 -0.970 -3.147", "In 1.669 -0.970 -3.147", "In 0.000 1.923 -3.209", "O 3.311 1.914 0.436", "O -3.311 1.914 0.436", "O 0.000 -3.833 0.427", "O 3.287 0.000 -2.061", "O -3.287 0.000 -2.061", "O -1.637 2.846 -2.099", "O 1.637 2.846 -2.099", "O 1.652 -2.876 -2.103", "O -1.652 -2.876 -2.103", "O 3.295 -0.023 2.331", "O -3.294 -0.023 2.331", "O 1.639 2.851 2.354", "O -1.639 2.851 2.354", "O -1.661 -2.857 2.332", "O 1.661 -2.857 2.332"], "other_forms": [{"energy_over_it_eV": 0.7, "site": "Zn site, beside 4 O", "point_group": "m", "dopant's_move_ang": 0.24, "bonds_ang": ["O 1.828", "O 1.972", "O 1.972", "O 2.069", "O 2.172"]}], "notes": ["This cell's shape keeps only a mirror of the crystal's symmetry."]}, "lattice_strain": {"method": "r²SCAN in VASP 6.6.1 (our patched build): the doped cell's stress, less the undoped cell's and corrected for the plane waves' cutoff and the forces left on its atoms, over the host's stiffness. This is the strain that would free the cell, to first order, averaged over the dopant's orientations. It includes the free carriers' own effect. The bands below are at the undoped lattice, and the gap's further change is the undoped host's under this strain, in r²SCAN.", "known_error": "Against measured lattices, for 17 dopants in Si, Ge, diamond, GaAs, GaSb and two oxides, the median error in the strain over the dopants' density was 0.25 Å³, or 9%, with every sign right, which passed our check. In those oxides, Nb's in SrTiO₃ was 1% too large, and Sn's in In₂O₃ 37% too small. It has no layered host.", "mean_linear_strain_percent": 0.648, "by_axis_percent": {"across c": 0.544, "along c": 0.856}, "linear_strain_over_the_dopants'_density_ang3": 4.75, "gap's_further_change_eV": -0.08}, "bands": {"method": "Each method is a self-consistent run in VASP 6.6.1 (our patched build) on the structure above, with a Gaussian smearing of 0.08 eV and no spin–orbit coupling. Our own script unfolds its orbitals by projecting them on the host's Bloch states. A doped cell's band edge is where most of the weight of the host's edge state has gone, so the dopant's own states may lie in the gap beyond it. Where the dopant splits degenerate states, an edge or valley is the mean of those that fold onto one k-point of the cell. Changes are from the same cell with no dopant, and an edge's own shift is against the mean potential at the cores of the host's atoms beyond the dopant's neighbours. A share on an atom is that of the weight within all the atoms' spheres. Carriers count as free where over half of their orbital (or 35%, if that gives a whole number of them) lies on the host's few states nearest the edge, or nearly all on its nearest dozen, and the edge itself holds some. Two filled orbitals that share one such state evenly count as one. The plane waves reach 430 eV, with the PAW files Ga_d_GW, In_d_GW, O_GW, W_sv and Zn_GW. The undoped host's Fermi surface for that many carriers comes from fine k-meshes of its primitive cell, in the same method, at 0 K, and gives the rigid bands' values. The unfolded band's shift and slope at 2 pairs of k-points then give the values with the dopant, and those with the same carriers in a uniform background in its place. Those points lie away from the array's Bragg planes, on HSE06's surface for the nearest of 0.5, 1, 2 or 3 carriers in the cell. An ordered array also slows an orbital just by mixing in the host's states that it folds nearby, as a random alloy wouldn't. So the slope is divided by that which the same mixture of up to 14 of the nearest would have in the rigid bands. The Fermi level and the edges keep the array's repulsion between those states, except among nearly level ones, whose mean is taken. The optical mass is ne²/ε₀ωp², with ωp unscreened, so a measured plasma edge lies lower by about √ε∞. It has no enhancement by phonons. None of these functionals has the carriers' dynamical screening, which narrows a real doped crystal's gap, and only the hybrid has part of their exchange. The absorption edge is the lowest vertical transition that the carriers don't block, whether or not it's allowed, with no excitons or band tails. The band that holds no carriers is taken to shift as its edge does. The array folds host states near the conduction edge onto each other, and the dopant's self-consistent potential mixes them. The scattering potential is the root-mean-square matrix element between those that first become nearly level, about 1.51 eV from the edge and 0.73 Å⁻¹ apart, times the cell's volume. Where a second band is nearly level at the same wavevector, the mean includes the element with it too, which may be zero by symmetry. In the Born approximation the rate of scattering between them goes as its square. It isn't a mobility, and says nothing of scattering between other states. It's left out where the dopant mixes them strongly with further levels. Levels are from the doped cell's valence edge, and their ranges are over the k-points that were run. The dopant's own are the states with over a quarter of their weight on it, within the energies that were looked at.", "known_error": "The masses missed our check against measured plasma energies: for 10 pairs of host and dopant, HSE06's median error was 32%, and the meta-GGAs' 19 to 34%. In HSE06, Mo in In₂O₃ got no mass, and counts as a miss. P in Ge was within 1%, Sn in In₂O₃ about 10% too light, C in GaAs 45% too heavy, and Nb in SrTiO₃ 65% too light. Two labs' masses for Al in ZnO themselves differ by a factor of 1.8. The rise of the absorption edge, or of the Fermi level over the valence edge, missed our check: for 10 donors in oxides and GaN, HSE06's was always above the measured one, by a median of 0.24 eV, or 82%, and the meta-GGAs' by 0.23 to 0.29 eV. It had the right order in 39 of the 41 pairs of one lab's samples that differ by over 0.05 eV. The gap's narrowing by carriers missed our check: for Si in β-Ga₂O₃ and Zn in GaAs, HSE06 gave only about 12% of that inferred from measurements, and the meta-GGAs about 5%. Which of a dopant's carriers are bound, and its own levels, weren't checked against measurements, and one dopant in a cell can't be a mixture of charge states. Mo on 6.25% of In₂O₃'s In sites has no free electrons here in HSE06, though measured Mo-doped films have 2 to 5×10²⁰ cm⁻³. In our tests on F in ZnO and Al in Si, a cutoff of 620 eV with finer grids moved the meta-GGAs' change of gap, Fermi level and mass by at most 1%. For Al in 54 atoms of Si, a finer k-mesh moved HSE06's by 3%, 1% and under 1%. The array's shape matters. For 147 dopants in two shapes of cell, scaled to one concentration, r²SCAN's change of gap differed by a median of 0.012 eV (28% of it), and for one in ten by over 0.04 eV, or more than its own size. Between two shapes of cell, for 120 donors and acceptors in r²SCAN, the dopant's effect on the Fermi level differed by a median of 0.006 eV (2% of its depth), and for one in ten by over 0.04 eV (9%). Its effect on the mass differed by under 4% of the mass for nine in ten. ", "HSE06, a screened hybrid": {"k_mesh": "2×2×2, shifted off Γ", "spin": "It was started with a moment, and the array's moments are all parallel. An edge's level is the two spins' mean.", "outcome": "Each dopant gives 2 free electrons to the host's conduction band, or 2.7×10²¹ cm⁻³.", "moment_bohr_magnetons": {"cell": 2.01, "in_the_dopant's_sphere": 1.53, "in_its_neighbours'": 0.11}, "undoped_gap_eV": 2.995, "gap_change_eV": -0.128, "conduction_edge": {"shift_eV": -0.317, "weight_kept_percent": 99, "on_the_dopant_percent": 0.9, "minority_spin_over_majority_eV": 0.033}, "valence_edge": {"shift_eV": -0.189, "weight_kept_percent": 52, "on_the_dopant_percent": 0.2, "split_in_the_majority_spin_between": [{"shift_eV": -0.693, "weight_percent": 14}, {"shift_eV": -0.191, "weight_percent": 52}, {"shift_eV": 5.811, "weight_percent": 11}], "minority_spin_over_majority_eV": 0.004}, "free_electrons": {"with_the_dopant": {"fermi_level_above_the_conduction_edge_eV": 1.943, "fermi_level_above_the_valence_edge_eV": 4.809, "absorption_edge's_rise_eV": 1.814, "optical_mass_in_electron_masses": 0.594, "unscreened_plasma_energy_eV": 2.51}, "undoped_in_a_uniform_background": {"gap_change_eV": -0.2, "fermi_level_above_the_conduction_edge_eV": 2.001, "absorption_edge's_rise_eV": 1.803, "optical_mass_in_electron_masses": 0.591, "unscreened_plasma_energy_eV": 2.52}, "undoped_with_rigid_bands": {"fermi_level_above_the_conduction_edge_eV": 1.896, "absorption_edge's_rise_eV": 1.898, "optical_mass_in_electron_masses": 0.617, "optical_mass_by_axis": {"across c": 0.513}, "unscreened_plasma_energy_eV": 2.47, "states_at_the_fermi_level_per_eV_cm3": 3e+21}}, "band_at_the_fermi_surface": {"slope_over_the_undoped_band's": 1.04, "at_each_pair_of_k_points": [1.04, 1.04], "with_only_the_seven_nearest_put_down_to_the_array": 1.04, "with_the_array's_own_slowing": 1.02, "weight_kept_percent": 96, "on_the_dopant_percent": 1.5, "mostly_in_its_shell": "d", "on_the_replaced_atom_when_undoped_percent": 1.2}, "scattering_potential_for_electrons_eV_ang3": 20.0, "impurity_bands_in_the_gap": [{"spin": "majority", "mean_eV": 2.63, "range_eV": [2.6, 2.66], "filled_percent": 100, "on_the_dopant_percent": 71, "on_its_neighbours_percent": 17, "can_hold_electrons": 2}], "dopant's_own_levels": [{"shell": "d", "lies": "in the gap", "spin": "majority", "mean_eV": 2.63, "range_eV": [2.6, 2.66], "filled_percent": 100, "on_the_dopant_percent": 71}, {"shell": "d", "lies": "in the conduction band", "spin": "majority", "mean_eV": 5.96, "range_eV": [5.85, 6.0], "filled_percent": 0, "on_the_dopant_percent": 60}, {"shell": "d", "lies": "in the conduction band", "spin": "minority", "mean_eV": 6.16, "range_eV": [5.58, 6.63], "filled_percent": 0, "on_the_dopant_percent": 54}], "energies_looked_at_eV": [-1.1, 6.4]}, "r²SCAN, a meta-GGA": {"k_mesh": "3×3×3, through Γ", "spin": "It was started with a moment, and the array's moments are all parallel. An edge's level is the two spins' mean.", "outcome": "Each dopant gives 2 free electrons to the host's conduction band, or 2.7×10²¹ cm⁻³.", "moment_bohr_magnetons": {"cell": 2.05, "in_the_dopant's_sphere": 1.49, "in_its_neighbours'": 0.13}, "undoped_gap_eV": 1.749, "gap_change_eV": 0.127, "conduction_edge": {"shift_eV": -0.083, "weight_kept_percent": 99, "on_the_dopant_percent": 0.9, "minority_spin_over_majority_eV": 0.036}, "valence_edge": {"shift_eV": -0.21, "weight_kept_percent": 60, "on_the_dopant_percent": 0.3, "split_in_the_majority_spin_between": [{"shift_eV": -0.213, "weight_percent": 60}, {"shift_eV": 4.489, "weight_percent": 12}], "minority_spin_over_majority_eV": 0.005}, "free_electrons": {"with_the_dopant": {"fermi_level_above_the_conduction_edge_eV": 1.828, "fermi_level_above_the_valence_edge_eV": 3.704, "absorption_edge's_rise_eV": 1.955, "optical_mass_in_electron_masses": 0.633, "unscreened_plasma_energy_eV": 2.44}, "undoped_in_a_uniform_background": {"gap_change_eV": 0.009, "fermi_level_above_the_conduction_edge_eV": 1.887, "absorption_edge's_rise_eV": 1.898, "optical_mass_in_electron_masses": 0.628, "unscreened_plasma_energy_eV": 2.45}, "undoped_with_rigid_bands": {"fermi_level_above_the_conduction_edge_eV": 1.875, "absorption_edge's_rise_eV": 1.878, "optical_mass_in_electron_masses": 0.636, "optical_mass_by_axis": {"across c": 0.54}, "unscreened_plasma_energy_eV": 2.43, "states_at_the_fermi_level_per_eV_cm3": 3.1e+21}}, "band_at_the_fermi_surface": {"slope_over_the_undoped_band's": 1.0, "at_each_pair_of_k_points": [1.01, 1.0], "with_only_the_seven_nearest_put_down_to_the_array": 1.0, "with_the_array's_own_slowing": 0.99, "weight_kept_percent": 96, "on_the_dopant_percent": 1.5, "mostly_in_its_shell": "d", "on_the_replaced_atom_when_undoped_percent": 1.1}, "scattering_potential_for_electrons_eV_ang3": 9.0, "dopant's_own_levels": [{"shell": "d", "lies": "in the conduction band", "spin": "majority", "mean_eV": 2.43, "range_eV": [2.4, 2.46], "filled_percent": 100, "on_the_dopant_percent": 71}, {"shell": "d", "lies": "in the conduction band", "spin": "majority", "mean_eV": 4.66, "range_eV": [4.56, 4.81], "filled_percent": 0, "on_the_dopant_percent": 61}, {"shell": "d", "lies": "in the conduction band", "spin": "minority", "mean_eV": 4.84, "range_eV": [4.34, 5.31], "filled_percent": 0, "on_the_dopant_percent": 58}], "energies_looked_at_eV": [-1.2, 5.4]}, "TASK, a meta-GGA made for band gaps": {"k_mesh": "3×3×3, through Γ", "spin": "It was started with a moment, and the array's moments are all parallel. An edge's level is the two spins' mean.", "outcome": "Each dopant gives 2 free electrons to the host's conduction band, or 2.7×10²¹ cm⁻³.", "moment_bohr_magnetons": {"cell": 2.11, "in_the_dopant's_sphere": 1.64, "in_its_neighbours'": 0.02}, "undoped_gap_eV": 2.671, "gap_change_eV": 0.065, "conduction_edge": {"shift_eV": -0.158, "weight_kept_percent": 99, "on_the_dopant_percent": 0.9, "minority_spin_over_majority_eV": 0.069}, "valence_edge": {"shift_eV": -0.223, "weight_kept_percent": 62, "on_the_dopant_percent": 0.4, "split_in_the_majority_spin_between": [{"shift_eV": -0.226, "weight_percent": 62}, {"shift_eV": 4.792, "weight_percent": 13}], "minority_spin_over_majority_eV": 0.007}, "free_electrons": {"with_the_dopant": {"fermi_level_above_the_conduction_edge_eV": 1.758, "fermi_level_above_the_valence_edge_eV": 4.494, "absorption_edge's_rise_eV": 1.822, "optical_mass_in_electron_masses": 0.634, "unscreened_plasma_energy_eV": 2.44}, "undoped_in_a_uniform_background": {"gap_change_eV": -0.052, "fermi_level_above_the_conduction_edge_eV": 1.813, "absorption_edge's_rise_eV": 1.764, "optical_mass_in_electron_masses": 0.621, "unscreened_plasma_energy_eV": 2.46}, "undoped_with_rigid_bands": {"fermi_level_above_the_conduction_edge_eV": 1.793, "absorption_edge's_rise_eV": 1.796, "optical_mass_in_electron_masses": 0.636, "optical_mass_by_axis": {"across c": 0.53}, "unscreened_plasma_energy_eV": 2.43, "states_at_the_fermi_level_per_eV_cm3": 3.1e+21}}, "band_at_the_fermi_surface": {"slope_over_the_undoped_band's": 1.0, "at_each_pair_of_k_points": [1.03, 0.98], "with_only_the_seven_nearest_put_down_to_the_array": 1.0, "with_the_array's_own_slowing": 0.98, "weight_kept_percent": 94, "on_the_dopant_percent": 2.5, "mostly_in_its_shell": "d", "on_the_replaced_atom_when_undoped_percent": 1.1}, "scattering_potential_for_electrons_eV_ang3": 16.0, "impurity_bands_in_the_gap": [{"spin": "majority", "mean_eV": 2.47, "range_eV": [2.44, 2.5], "filled_percent": 100, "on_the_dopant_percent": 71, "on_its_neighbours_percent": 17, "can_hold_electrons": 2}], "dopant's_own_levels": [{"shell": "d", "lies": "in the gap", "spin": "majority", "mean_eV": 2.47, "range_eV": [2.44, 2.5], "filled_percent": 100, "on_the_dopant_percent": 71}, {"shell": "d", "lies": "in the conduction band", "spin": "majority", "mean_eV": 4.91, "range_eV": [4.82, 5.0], "filled_percent": 0, "on_the_dopant_percent": 61}, {"shell": "d", "lies": "in the conduction band", "spin": "majority", "mean_eV": 5.0, "range_eV": [4.94, 5.05], "filled_percent": 0, "on_the_dopant_percent": 64}, {"shell": "d", "lies": "in the conduction band", "spin": "minority", "mean_eV": 5.62, "range_eV": [5.08, 6.13], "filled_percent": 0, "on_the_dopant_percent": 59}], "energies_looked_at_eV": [-1.1, 6.2]}, "LAK, a meta-GGA made for gaps and bonding": {"k_mesh": "3×3×3, through Γ", "spin": "It was started with a moment, and the array's moments are all parallel. An edge's level is the two spins' mean.", "outcome": "Each dopant gives 2 free electrons to the host's conduction band, or 2.7×10²¹ cm⁻³.", "moment_bohr_magnetons": {"cell": 2.06, "in_the_dopant's_sphere": 1.54, "in_its_neighbours'": 0.12}, "undoped_gap_eV": 1.981, "gap_change_eV": 0.152, "conduction_edge": {"shift_eV": -0.06, "weight_kept_percent": 99, "on_the_dopant_percent": 1.0, "minority_spin_over_majority_eV": 0.038}, "valence_edge": {"shift_eV": -0.212, "weight_kept_percent": 61, "on_the_dopant_percent": 0.4, "split_in_the_majority_spin_between": [{"shift_eV": -0.215, "weight_percent": 61}, {"shift_eV": 4.612, "weight_percent": 12}], "minority_spin_over_majority_eV": 0.006}, "free_electrons": {"with_the_dopant": {"fermi_level_above_the_conduction_edge_eV": 1.799, "fermi_level_above_the_valence_edge_eV": 3.932, "absorption_edge's_rise_eV": 1.95, "optical_mass_in_electron_masses": 0.623, "unscreened_plasma_energy_eV": 2.46}, "undoped_in_a_uniform_background": {"gap_change_eV": 0.043, "fermi_level_above_the_conduction_edge_eV": 1.854, "absorption_edge's_rise_eV": 1.899, "optical_mass_in_electron_masses": 0.618, "unscreened_plasma_energy_eV": 2.47}, "undoped_with_rigid_bands": {"fermi_level_above_the_conduction_edge_eV": 1.848, "absorption_edge's_rise_eV": 1.85, "optical_mass_in_electron_masses": 0.624, "optical_mass_by_axis": {"across c": 0.535}, "unscreened_plasma_energy_eV": 2.45, "states_at_the_fermi_level_per_eV_cm3": 3.1e+21}}, "band_at_the_fermi_surface": {"slope_over_the_undoped_band's": 1.0, "at_each_pair_of_k_points": [1.01, 0.99], "with_only_the_seven_nearest_put_down_to_the_array": 1.0, "with_the_array's_own_slowing": 0.99, "weight_kept_percent": 96, "on_the_dopant_percent": 1.7, "mostly_in_its_shell": "d", "on_the_replaced_atom_when_undoped_percent": 1.2}, "scattering_potential_for_electrons_eV_ang3": 11.0, "dopant's_own_levels": [{"shell": "d", "lies": "in the conduction band", "spin": "majority", "mean_eV": 2.31, "range_eV": [2.28, 2.34], "filled_percent": 100, "on_the_dopant_percent": 71}, {"shell": "d", "lies": "in the conduction band", "spin": "majority", "mean_eV": 4.78, "range_eV": [4.7, 4.84], "filled_percent": 0, "on_the_dopant_percent": 62}, {"shell": "d", "lies": "in the conduction band", "spin": "minority", "mean_eV": 5.18, "range_eV": [4.89, 5.53], "filled_percent": 0, "on_the_dopant_percent": 57}], "energies_looked_at_eV": [-1.1, 5.6]}}, "run_times": ["PBEsol relaxation of a doped cell in VASP, 14 runs (28 to 63 atoms): 87 to 1,555 s each on 8 vCPUs (AMD EPYC, Intel Xeon).", "r²SCAN relaxation of a doped cell in VASP, 14 runs (28 to 63 atoms): 433 to 10,153 s each on 32 vCPUs (AMD EPYC, Intel Xeon).", "r²SCAN relaxation of a doped cell in VASP, 2 runs (28 atoms): 1,236 to 1,789 s each on 16 vCPUs (AMD EPYC).", "r²SCAN relaxation of a doped cell in VASP (28 atoms): 1,046 s on 8 vCPUs (Intel Xeon).", "r²SCAN bands of the doped cell in VASP (63 atoms): 2,175 s on 32 vCPUs (AMD EPYC).", "r²SCAN bands of the undoped cell in VASP (63 atoms): 1,120 s on 32 vCPUs (AMD EPYC).", "r²SCAN bands of the undoped cell with carriers in a uniform background in VASP (63 atoms): 1,056 s on 32 vCPUs (AMD EPYC).", "TASK bands of the doped cell in VASP (63 atoms): 1,909 s on 32 vCPUs (AMD EPYC).", "TASK bands of the undoped cell in VASP (63 atoms): 603 s on 32 vCPUs (AMD EPYC).", "TASK bands of the undoped cell with carriers in a uniform background in VASP (63 atoms): 918 s on 32 vCPUs (AMD EPYC).", "LAK bands of the doped cell in VASP (63 atoms): 1,312 s on 32 vCPUs (AMD EPYC).", "LAK bands of the undoped cell in VASP (63 atoms): 602 s on 32 vCPUs (AMD EPYC).", "LAK bands of the undoped cell with carriers in a uniform background in VASP (63 atoms): 880 s on 32 vCPUs (AMD EPYC).", "HSE06 bands of the doped cell in VASP (63 atoms): 16,332 s on 32 vCPUs (AMD EPYC).", "HSE06 bands of the undoped cell in VASP (63 atoms): 8,267 s on 32 vCPUs (AMD EPYC).", "HSE06 bands of the undoped cell with carriers in a uniform background in VASP (63 atoms): 8,188 s on 32 vCPUs (Intel Xeon).", "r²SCAN stress of the doped cell in VASP (63 atoms): 1,207 s on 32 vCPUs (AMD EPYC).", "r²SCAN stress of the undoped cell in VASP (63 atoms): 613 s on 32 vCPUs (AMD EPYC)."]}